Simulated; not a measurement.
{"formula": "CaCu2GeSi", "space_group": "I4mm", "property": "plasma frequency and Fermi velocity", "method": {"name": "r²SCAN", "program": "The DFT code and BoltzTraP2 26.3.1", "known_error": "In our tests on 28 metals, its plasma frequencies missed the measured ones by 13% in the median and were mostly too high, most of all in the magnets Fe and FeSn, at 1.7 and 2.6 times the measured."}, "notes": ["BoltzTraP2 interpolated the bands from 264 irreducible k-points. The sums over the Fermi surface are at 300 K, without spin–orbit coupling. The plasma frequency is Drude's, unscreened. All electrons are taken to have one mean free path λ, which isn't calculated. Correlations that make electrons heavier are left out."], "values": {"plasma_frequency_eV": 5.94, "rms_fermi_velocity_1e5_m_per_s": 8.78, "resistivity_times_mean_free_path_1e-16_ohm_m2": 12.4, "lowest_plasma_frequency_eV": 5.5, "highest_plasma_frequency_eV": 6.75, "resistivity_times_mean_free_path_along_best_axis_1e-16_ohm_m2": 9.81, "resistivity_times_mean_free_path_along_worst_axis_1e-16_ohm_m2": 14.3}, "structure": {"cell": {"a": 4.072, "c": 10.021}, "sites": [["Ca", "2a", 0, 0, 0], ["Cu", "4b", 0, 0.5, 0.2455], ["Ge", "2a", 0, 0, 0.3816], ["Si", "2a", 0, 0, 0.6237]], "relaxed_in": "r²SCAN", "starting_structure": "a calculated one from the Open Quantum Materials Database"}, "ground_state": {"method": "r²SCAN", "program": "dft", "energy_above_hull_meV_per_atom": 1, "magnetic_order": "none"}, "notes_on_the_results": {"notes": ["The plasma frequency is 5.50 eV in the ab plane and 6.75 along c, with a root mean square of 5.94. On their own k-mesh, these sums have 0.29 states per eV and atom at the Fermi level.", "The resistivity times λ is 14.3 × 10⁻¹⁶ Ω m² in the ab plane and 9.81 along c, with a harmonic mean of 12.4."]}, "run_times": {"this_property": ["r²SCAN single point with band energies, 3 runs (5 atoms, 512 k-points): from 13 s (bands at 89 k-points) to 27 s (bands at 320 k-points) on 4 vCPUs (AMD EPYC), summing to 60 s.", "BoltzTraP2, band interpolation and Boltzmann transport, 2 runs (5 atoms, 3 bands): 7 s (264 irreducible k-points) and 8 s (89 irreducible k-points) on 4 vCPUs (AMD EPYC).", "Together these used 5.0 vCPU-minutes."]}}